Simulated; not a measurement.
{"formula": "Ca2MgN2", "space_group": "P2_1/c", "property": "lattice thermal conductivity", "of": {"temperature_K": 600}, "method": {"name": "the phonons' Boltzmann equation with three-phonon, four-phonon and isotope scattering, and wave-like tunnelling between branches, on forces from r²SCAN", "program": "The DFT code, phono3py 4.13 and FourPhonon 1.3, with our own scripts for the force constants", "known_error": "In our test of r²SCAN near 300 K on 7 crystals with such strongly damped phonons, it was typically a factor of 1.4 from the measured value, and mostly too low."}, "notes": ["Ca and Mg are ordered here on sites with like surroundings, over which a real sample may mix them at random. The conductivity is the ordered model's. Scattering by disorder is left out, so the disordered alloy's may be several times lower, above all where it mixes unlike masses.", "The conductivity is a mean over directions, for the perfect lattice as it is at 0 K, whether or not that survives to this temperature.", "The force constants were fitted to the forces in 70 randomly displaced supercells, with Born charges found by perturbation theory with r²SCAN.", "The strongest bonds set the cubic forces' share, which says little of a loosely held atom.", "The carriers' medians are weighted by the heat that each mode carries, and that of the free path needn't be the product of the other two. These medians follow whichever modes still carry the heat, so more scattering can raise them.", "Branches are counted from the lowest at each wavevector.", "The phonons' mesh has 343 wavevectors, and a listed mode's share of the heat is that of all its equivalent wavevectors together. The modes nearest Γ also stand for the longer waves that the mesh misses, so their shares, and those of the lowest frequencies, depend on the mesh.", "Tunnelling between branches is in the conductivity, and is left out of the shares of the heat and of the medians.", "An element's sites are numbered in the order in which the structure lists them.", "Wavevectors q are in the reciprocal axes of the conventional cell.", "The remaining notes are on the crystal's structure and ground state.", "The gap in r²SCAN is typically 20 to 30% too narrow, by our tests."], "caution": "Some of these results are doubtful; see the notes after them.", "values": {"conductivity_W_per_m_K": 3.6, "conductivity_by_axis_W_per_m_K": {"a": 3.0, "b": 3.8, "c": 3.9}, "principal_conductivities_W_per_m_K": [2.7, 3.8, 4.4], "isotopically_pure_conductivity_W_per_m_K": 3.6, "conductivity_in_100_nm_grains_W_per_m_K": 2.9, "conductivity_by_axis_within_one_100_nm_grain_W_per_m_K": {"a": 2.4, "b": 3.0, "c": 3.1}, "frequency_below_which_heat_is_carried_in_100_nm_grains_cm-1": {"50%": 76, "90%": 220}, "percent_of_heat_by_the_lowest_three_branches_in_100_nm_grains": 70, "lattice_thermal_diffusivity_mm2_per_s": 1.4, "isochoric_heat_capacity_MJ_per_m3_K": 2.51, "heat_carriers": {"median_free_path_nm": 24, "median_speed_km_per_s": 4.2, "median_lifetime_ps": 5.1, "percent_of_heat_capacity_that_carries_half_the_heat": 0.49}, "frequency_below_which_heat_is_carried_cm-1": {"50%": 70, "90%": 196}, "percent_of_heat_by_frequency_cm-1": {"0 to 50": 33, "50 to 100": 41, "100 to 150": 11, "150 to 200": 5, "200 to 250": 4, "250 to 300": 2, "over 300": 3}, "percent_of_heat_by_branch": {"1": 21, "2": 37, "3": 19, "4": 4, "5": 1, "6": 1, "7 to 60": 16}, "modes_that_carry_the_most_heat": [{"branch": 2, "at": "q = (0, 1/7, 0)", "equivalent_wavevectors": 2, "frequency_cm-1": 34, "speed_km_per_s": 5.7, "lifetime_ps": 38, "percent_of_heat": 4.7}, {"branch": 2, "at": "q = (0, 0, 1/7)", "equivalent_wavevectors": 2, "frequency_cm-1": 37, "speed_km_per_s": 5.4, "lifetime_ps": 27, "percent_of_heat": 4.5}, {"branch": 2, "at": "q = (1/7, 0, 0)", "equivalent_wavevectors": 2, "frequency_cm-1": 34, "speed_km_per_s": 5.2, "lifetime_ps": 27, "percent_of_heat": 4.1}, {"branch": 3, "at": "q = (1/7, 1/7, 0)", "equivalent_wavevectors": 4, "frequency_cm-1": 72, "speed_km_per_s": 7.9, "lifetime_ps": 6.5, "percent_of_heat": 3.5}, {"branch": 3, "at": "q = (0, 1/7, 1/7)", "equivalent_wavevectors": 4, "frequency_cm-1": 76, "speed_km_per_s": 8.0, "lifetime_ps": 5.2, "percent_of_heat": 2.9}, {"branch": 2, "at": "q = (0, 1/7, 1/7)", "equivalent_wavevectors": 4, "frequency_cm-1": 43, "speed_km_per_s": 4.8, "lifetime_ps": 13, "percent_of_heat": 2.7}, {"branch": 2, "at": "q = (1/7, 1/7, −1/7)", "equivalent_wavevectors": 4, "frequency_cm-1": 49, "speed_km_per_s": 5.9, "lifetime_ps": 8.8, "percent_of_heat": 2.5}, {"branch": 3, "at": "q = (0, 1/7, 0)", "equivalent_wavevectors": 2, "frequency_cm-1": 42, "speed_km_per_s": 6.9, "lifetime_ps": 9.9, "percent_of_heat": 1.8}], "heat_capacity_weighted_anharmonic_linewidth_percent_of_frequency": 5.6, "cubic_forces_at_classical_thermal_displacements_percent_of_harmonic": 22, "four_phonon_percent_of_heat_carrying_phonons_scattering": 6, "tunnelling_percent_of_conductivity": 22}, "structure": {"cell": {"a": 6.273, "b": 8.143, "c": 6.187, "beta": 97.3}, "sites": [["Ca", "4e", 0.0682, 0.1326, 0.1973], ["Ca", "4e", 0.3343, 0.6326, 0.9464], ["Mg", "4e", 0.3732, 0.1132, 0.8865], ["N", "4e", 0.2715, 0.5938, 0.558], ["N", "4e", 0.2793, 0.1577, 0.5504]], "relaxed_in": "r²SCAN", "starting_structure": "a calculated one from the Materials Project"}, "ground_state": {"method": "r²SCAN", "program": "dft", "energy_above_hull_meV_per_atom": 61, "magnetic_order": "none"}, "notes_on_the_results": {"notes": ["The direction of the lowest principal value lies 25° from a.", "The conductivity would be 5% higher without four-phonon scattering, and unchanged in the relaxation-time approximation.", "Our own correction for the longest sound waves, which phono3py's mesh samples poorly, gives 13% of the conductivity.", "The grains' walls are taken to scatter every phonon. The conductivity in grains includes 0.80 W/(m K) of tunnelling, which was calculated again with the walls' scattering added to the modes' widths. The values by axis within one grain include tunnelling.", "Tunnelling isn't calculated again for the mean values without four-phonon scattering and with one isotope of each element, but is held at 0.79 W/(m K).", "By the fitted force constants, the lowest optical mode at Γ is 107 cm⁻¹, with 74% of its kinetic energy on Ca (54% on Ca1 and 20% on Ca2), 15% on Mg and 11% on N (11% on N2); and the lowest mode of the waves that double the cell, at q = (0, 1/2, 0), is 58 cm⁻¹, with 66% of its kinetic energy on Ca (42% on Ca1 and 24% on Ca2), 17% on N and 17% on Mg. A mode can be low because its atoms are heavy, so these shares needn't show which atom is held most loosely.", "At 600 K its phonons are strongly damped. Heat then also shifts their frequencies, which is left out, and can change the value by a third or more.", "A separate calculation of its harmonic spectrum, by frozen waves, found no imaginary mode at its own wavevectors."]}, "run_times": {"this_property": ["Drawing of randomly displaced supercells: 2 s on 4 vCPUs (Intel Xeon).", "r²SCAN single point, 43 runs: from 15 s (60 atoms, 6 k-points) to 6.2 min (100 atoms, 2×2×2 k-mesh) on 4 vCPUs, summing to 51 min.", "r²SCAN single point, 25 runs: from 9 s (80 atoms, 4 k-points) to 37 s (100 atoms, 2×2×2 k-mesh) on 16 vCPUs, summing to 8.2 min.", "r²SCAN single point, 6 runs (100 atoms): from 3 s (2×2×2 k-mesh) to 3 s (6 k-points) on one H100 GPU, summing to 20 s.", "r²SCAN DFPT permittivity and Born charges with their ground state (20 atoms, 60 k-points, further k-points of its own for the field's response): 42 s on 16 vCPUs (AMD EPYC).", "phono3py and FourPhonon, phonon Boltzmann transport with three-phonon scattering and randomly sampled four-phonon processes, after a fit of force constants to given forces (20 atoms, 343 three-phonon q-points): 5.6 min on 16 vCPUs (AMD EPYC).", "Together these used 7.3 vCPU-hours and 20 s of an H100."]}}